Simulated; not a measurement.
{"formula": "BaAlH5", "space_group": "Pna2_1", "property": "phonon spectrum", "method": {"name": "harmonic phonons by finite displacements in r²SCAN", "program": "The DFT code for the forces and phonopy 4.13 for the interpolation, with our own scripts for the force constants and sums", "known_error": "In our tests of r²SCAN on insulators without moments, the highest optical frequency at Γ, without any longitudinal shift, was typically 1.3% from the measured one (91 crystals) and the entropy at 298 K 1.2% (62), with nine in ten within about 6 and 4%, but one soft polar mode was 30% too low."}, "notes": ["The force constants are from frozen waves at 8 distinct wavevectors, on a superlattice that is at least 10 Å across.", "The LO–TO splitting is from Born charges and ε∞ found by perturbation theory with r²SCAN.", "The optical frequencies at Γ are without the shift of the longitudinal modes.", "The sums over the modes are given whether or not the crystal survives to each temperature, and leave out anharmonicity and thermal expansion.", "An instability between the calculated wavevectors could be missed, as could a weak one to a uniform strain.", "The Debye temperature is that of a Debye spectrum with the same mean frequency, and can lie far from the usual one, which rests on the sound waves.", "The dispersion's lines are in the reciprocal axes of the conventional cell, and run from Γ up to the wave that doubles the primitive cell. A point with * is interpolated, which is least sure for the lowest branches, and can make a real mode imaginary. At ζ = 0 the longitudinal modes have their shift for that direction.", "Wavevectors q are in the reciprocal axes of the conventional cell.", "The remaining notes are on the crystal's structure and ground state.", "The gap in r²SCAN is typically 20 to 30% too narrow, by our tests."], "values": {"has_imaginary_modes": false, "highest_frequency_cm-1": 1750, "optical_frequencies_at_gamma_cm-1": [55, 67, 76, 78, 80, 82, 85, 88, 109, 127, 139, 160, 166, 175, 206, 216, 218, 257, 259, 261, 262, 329, 421, 484, 498, 538, 547, 585, 618, 647, 659, 671, 675, 688, 693, 715, 733, 752, 764, 786, 794, 804, 807, 829, 831, 874, 888, 910, 914, 924, 931, 963, 981, 983, 988, 991, 996, 1031, 1036, 1038, 1058, 1305, 1317, 1317, 1319, 1353, 1391, 1408, 1443, 1469, 1470, 1487, 1492, 1502, 1549, 1579, 1581, 1599, 1600, 1742, 1744], "highest_longitudinal_frequency_at_gamma_cm-1": 1750, "frequencies_at_zone_boundary_cm-1": {"q = (1/2, 0, 0)": [44, 44, 54, 54, 66, 66, 77, 77, 81, 81, 90, 90, 148, 148, 167, 167, 202, 202, 219, 219, 257, 257, 262, 262, 419, 419, 455, 455, 543, 543, 622, 622, 649, 649, 675, 675, 699, 699, 709, 709, 758, 758, 795, 795, 815, 815, 852, 852, 900, 900, 910, 910, 959, 959, 970, 970, 989, 989, 1007, 1007, 1033, 1033, 1050, 1050, 1308, 1308, 1328, 1328, 1363, 1363, 1430, 1430, 1471, 1471, 1493, 1493, 1556, 1556, 1580, 1580, 1599, 1599, 1743, 1743], "q = (0, 1/2, 0)": [47, 47, 55, 55, 72, 72, 79, 79, 84, 84, 101, 101, 154, 154, 168, 168, 183, 183, 223, 223, 250, 250, 263, 263, 417, 417, 460, 460, 556, 556, 626, 626, 642, 642, 647, 647, 696, 696, 716, 716, 768, 768, 804, 804, 844, 844, 859, 859, 873, 873, 903, 903, 926, 926, 988, 988, 1002, 1002, 1005, 1005, 1031, 1031, 1054, 1054, 1306, 1306, 1343, 1343, 1367, 1367, 1426, 1426, 1486, 1486, 1493, 1493, 1531, 1531, 1581, 1581, 1599, 1599, 1747, 1747], "q = (1/2, 1/2, 0)": [58, 58, 61, 61, 70, 70, 72, 72, 85, 85, 101, 101, 134, 134, 170, 170, 185, 185, 224, 224, 254, 254, 258, 258, 418, 418, 463, 463, 556, 556, 621, 621, 635, 635, 656, 656, 702, 702, 712, 712, 767, 767, 806, 806, 822, 822, 843, 843, 885, 885, 904, 904, 947, 947, 978, 978, 1000, 1000, 1007, 1007, 1031, 1031, 1054, 1054, 1313, 1313, 1333, 1333, 1370, 1370, 1422, 1422, 1475, 1475, 1497, 1497, 1539, 1539, 1581, 1581, 1599, 1599, 1746, 1746], "q = (0, 0, 1/2)": [60, 60, 66, 66, 73, 73, 76, 76, 83, 83, 95, 95, 174, 174, 192, 192, 212, 212, 221, 221, 236, 236, 244, 244, 379, 379, 482, 482, 557, 557, 559, 559, 617, 617, 645, 645, 680, 680, 765, 765, 798, 798, 805, 805, 836, 836, 858, 858, 919, 919, 924, 924, 954, 954, 956, 956, 972, 972, 1010, 1010, 1035, 1035, 1056, 1056, 1321, 1321, 1351, 1351, 1371, 1371, 1424, 1424, 1478, 1478, 1483, 1483, 1502, 1502, 1517, 1517, 1702, 1702, 1707, 1707], "q = (0, 1/2, 1/2)": [61, 61, 64, 64, 71, 71, 74, 74, 82, 82, 109, 109, 184, 184, 190, 190, 219, 219, 222, 222, 233, 233, 248, 248, 380, 380, 470, 470, 545, 545, 571, 571, 634, 634, 657, 657, 695, 695, 757, 757, 781, 781, 800, 800, 823, 823, 841, 841, 917, 917, 936, 936, 954, 954, 959, 959, 969, 969, 1007, 1007, 1039, 1039, 1058, 1058, 1306, 1306, 1361, 1361, 1384, 1384, 1430, 1430, 1474, 1474, 1485, 1485, 1504, 1504, 1512, 1512, 1702, 1702, 1705, 1705], "q = (1/2, 1/2, 1/2)": [62, 62, 63, 63, 71, 71, 72, 72, 93, 93, 100, 100, 188, 188, 188, 188, 220, 220, 221, 221, 238, 238, 241, 241, 423, 423, 423, 423, 554, 554, 568, 568, 637, 637, 642, 642, 727, 727, 740, 740, 784, 784, 790, 790, 826, 826, 840, 840, 932, 932, 936, 936, 946, 946, 961, 961, 974, 974, 990, 990, 1048, 1048, 1054, 1054, 1324, 1324, 1332, 1332, 1403, 1403, 1421, 1421, 1469, 1469, 1485, 1485, 1506, 1506, 1515, 1515, 1703, 1703, 1704, 1704], "q = (1/2, 0, 1/2)": [62, 62, 62, 62, 77, 77, 77, 77, 87, 87, 87, 87, 183, 183, 183, 183, 217, 217, 217, 217, 238, 238, 238, 238, 432, 432, 432, 432, 556, 556, 556, 556, 630, 630, 630, 630, 724, 724, 724, 724, 802, 802, 802, 802, 846, 846, 846, 846, 926, 926, 926, 926, 952, 952, 952, 952, 987, 987, 987, 987, 1048, 1048, 1048, 1048, 1332, 1332, 1332, 1332, 1398, 1398, 1398, 1398, 1481, 1481, 1481, 1481, 1512, 1512, 1512, 1512, 1704, 1704, 1704, 1704]}, "dispersion_cm-1": {"(ζ, 0, 0)": {"ζ = 0": [0, 0, 0, 55, 67, 77, 78, 80, 84, 85, 88, 109, 139, 158, 166, 175, 183, 206, 216, 218, 257, 259, 261, 262, 336, 421, 484, 498, 538, 547, 585, 618, 647, 659, 675, 683, 688, 693, 715, 733, 752, 764, 786, 804, 807, 828, 831, 874, 888, 902, 910, 924, 929, 963, 981, 983, 987, 991, 996, 1010, 1031, 1036, 1041, 1058, 1305, 1317, 1319, 1323, 1353, 1393, 1408, 1443, 1470, 1478, 1487, 1492, 1549, 1564, 1579, 1581, 1599, 1600, 1742, 1745], "ζ = 1/4*": [25, 29, 37, 56, 66, 71, 76, 78, 84, 87, 89, 100, 142, 155, 166, 170, 193, 206, 218, 219, 257, 258, 261, 262, 361, 431, 475, 476, 540, 546, 598, 624, 649, 656, 673, 681, 689, 696, 713, 724, 754, 762, 787, 805, 810, 821, 836, 868, 892, 903, 910, 917, 940, 965, 976, 976, 988, 989, 1002, 1010, 1032, 1035, 1044, 1055, 1306, 1312, 1325, 1325, 1354, 1380, 1417, 1439, 1470, 1475, 1490, 1493, 1551, 1562, 1579, 1581, 1599, 1600, 1742, 1744], "ζ = 1/2": [44, 44, 54, 54, 66, 66, 77, 77, 81, 81, 90, 90, 148, 148, 167, 167, 202, 202, 219, 219, 257, 257, 262, 262, 419, 419, 455, 455, 543, 543, 622, 622, 649, 649, 675, 675, 699, 699, 709, 709, 758, 758, 795, 795, 815, 815, 852, 852, 900, 900, 910, 910, 959, 959, 970, 970, 989, 989, 1007, 1007, 1033, 1033, 1050, 1050, 1308, 1308, 1328, 1328, 1363, 1363, 1430, 1430, 1471, 1471, 1493, 1493, 1556, 1556, 1580, 1580, 1599, 1599, 1743, 1743]}, "(0, ζ, 0)": {"ζ = 0": [0, 0, 0, 55, 67, 76, 78, 82, 82, 85, 88, 109, 127, 160, 166, 171, 175, 212, 216, 218, 258, 259, 261, 262, 329, 421, 484, 498, 538, 547, 585, 623, 655, 659, 671, 688, 693, 700, 715, 733, 752, 764, 794, 804, 807, 829, 831, 874, 880, 910, 914, 924, 931, 963, 964, 981, 988, 990, 996, 1015, 1036, 1038, 1042, 1058, 1305, 1317, 1318, 1319, 1379, 1391, 1408, 1443, 1469, 1487, 1492, 1502, 1516, 1553, 1579, 1581, 1599, 1600, 1744, 1750], "ζ = 1/4*": [30, 30, 51, 56, 67, 70, 78, 79, 84, 87, 89, 110, 145, 156, 165, 169, 173, 203, 220, 221, 251, 255, 262, 263, 359, 433, 471, 480, 546, 551, 598, 629, 648, 649, 661, 673, 692, 703, 705, 727, 760, 770, 794, 806, 823, 834, 849, 864, 878, 901, 908, 912, 928, 934, 983, 985, 993, 998, 999, 1013, 1030, 1036, 1048, 1057, 1302, 1313, 1327, 1334, 1371, 1383, 1413, 1438, 1476, 1486, 1488, 1509, 1513, 1546, 1580, 1581, 1599, 1600, 1745, 1749], "ζ = 1/2": [47, 47, 55, 55, 72, 72, 79, 79, 84, 84, 101, 101, 154, 154, 168, 168, 183, 183, 223, 223, 250, 250, 263, 263, 417, 417, 460, 460, 556, 556, 626, 626, 642, 642, 647, 647, 696, 696, 716, 716, 768, 768, 804, 804, 844, 844, 859, 859, 873, 873, 903, 903, 926, 926, 988, 988, 1002, 1002, 1005, 1005, 1031, 1031, 1054, 1054, 1306, 1306, 1343, 1343, 1367, 1367, 1426, 1426, 1486, 1486, 1493, 1493, 1531, 1531, 1581, 1581, 1599, 1599, 1747, 1747]}, "(0, 0, ζ)": {"ζ = 0": [0, 0, 0, 55, 68, 76, 78, 80, 82, 85, 88, 109, 127, 139, 160, 166, 200, 206, 217, 218, 257, 259, 261, 262, 329, 421, 484, 498, 541, 547, 587, 618, 647, 659, 671, 675, 688, 715, 733, 752, 763, 786, 794, 804, 805, 829, 831, 865, 888, 910, 914, 924, 931, 948, 981, 983, 988, 991, 996, 1026, 1031, 1038, 1038, 1058, 1310, 1317, 1317, 1319, 1353, 1391, 1435, 1443, 1469, 1470, 1491, 1492, 1502, 1549, 1581, 1588, 1599, 1631, 1742, 1744], "ζ = 1/4*": [41, 46, 60, 67, 71, 73, 77, 80, 80, 83, 86, 97, 148, 156, 172, 180, 203, 210, 216, 219, 244, 253, 255, 258, 348, 432, 449, 494, 540, 541, 601, 607, 611, 644, 651, 662, 662, 706, 752, 760, 790, 804, 808, 809, 811, 842, 852, 857, 866, 908, 918, 926, 938, 952, 968, 981, 983, 986, 1000, 1025, 1035, 1035, 1041, 1059, 1317, 1317, 1328, 1334, 1360, 1407, 1415, 1431, 1466, 1469, 1490, 1491, 1501, 1533, 1535, 1544, 1658, 1669, 1730, 1733], "ζ = 1/2": [60, 60, 66, 66, 73, 73, 76, 76, 83, 83, 95, 95, 174, 174, 192, 192, 212, 212, 221, 221, 236, 236, 244, 244, 379, 379, 482, 482, 557, 557, 559, 559, 617, 617, 645, 645, 680, 680, 765, 765, 798, 798, 805, 805, 836, 836, 858, 858, 919, 919, 924, 924, 954, 954, 956, 956, 972, 972, 1010, 1010, 1035, 1035, 1056, 1056, 1321, 1321, 1351, 1351, 1371, 1371, 1424, 1424, 1478, 1478, 1483, 1483, 1502, 1502, 1517, 1517, 1702, 1702, 1707, 1707]}}, "density_of_states": {"bin_width_cm-1": 100, "percent_of_modes": [14, 6, 9, 1, 4, 4, 7, 6, 8, 11, 7, 0, 0, 7, 7, 5, 2, 2]}, "mean_frequency_cm-1": 771, "mean_frequency_by_element_cm-1": {"Ba": 80, "Al": 294, "H": 1004}, "debye_temperature_of_the_mean_frequency_K": 1479, "widest_gap_cm-1": 243, "branch_groups": [{"branches": 12, "range_cm-1": [0, 110], "kinetic_energy_percent": {"Ba": 96}}, {"branches": 12, "range_cm-1": [127, 263], "kinetic_energy_percent": {"Al": 82, "H": 14}}, {"branches": 4, "range_cm-1": [329, 498], "kinetic_energy_percent": {"H": 96}}, {"branches": 36, "range_cm-1": [538, 1059], "kinetic_energy_percent": {"H": 96}}, {"branches": 8, "range_cm-1": [1302, 1443], "kinetic_energy_percent": {"H": 99}}, {"branches": 8, "range_cm-1": [1466, 1588], "kinetic_energy_percent": {"H": 98}}, {"branches": 4, "range_cm-1": [1599, 1750], "kinetic_energy_percent": {"H": 100}}], "zero_point_energy_meV_per_atom": 143.4, "vibrational_free_energy_meV_per_atom": {"50 K": 143, "100 K": 141, "200 K": 134, "298 K": 123, "600 K": 66, "1000 K": -52}, "vibrational_entropy_J_per_K_mol_atoms": {"50 K": 1.7, "100 K": 4.4, "200 K": 9.0, "298 K": 12.8, "600 K": 23.1, "1000 K": 33.4}, "isochoric_heat_capacity_J_per_K_mol_atoms": {"50 K": 2.9, "100 K": 5.1, "200 K": 8.2, "298 K": 11.3, "600 K": 18.1, "1000 K": 21.8}, "isochoric_specific_heat_at_298_K_J_per_g_K": 0.467, "mean_on_site_force_constant_N_per_m": {"Ba": 69, "Al": 241, "H": 69}, "rms_displacement_along_one_axis_at_298_K_Å": {"Ba": 0.108, "Al": 0.096, "H": 0.169}, "rms_displacement_along_one_axis_at_0_K_Å": {"Ba": 0.042, "Al": 0.055, "H": 0.145}, "rms_displacement_by_axis_at_298_K_Å": {"Ba": {"a": 0.112, "b": 0.108, "c": 0.103}, "Al": {"a": 0.095, "b": 0.098, "c": 0.094}, "H": {"a": 0.168, "b": 0.171, "c": 0.167}}}, "structure": {"cell": {"a": 9.171, "b": 7.039, "c": 5.084}, "sites": [["Ba", "4a", 0.1864, 0.1549, 0], ["Al", "4a", 0.0409, 0.6535, 0.0264], ["H", "4a", 0.0078, 0.5524, 0.3473], ["H", "4a", 0.0781, 0.7865, 0.7534], ["H", "4a", 0.0843, 0.8421, 0.2308], ["H", "4a", 0.1406, 0.3038, 0.5219], ["H", "4a", 0.2062, 0.5436, 0.0408]], "relaxed_in": "r²SCAN", "starting_structure": "a calculated one from the Materials Project"}, "ground_state": {"method": "r²SCAN", "program": "dft", "energy_above_hull_meV_per_atom": 0, "magnetic_order": "none"}, "notes_on_the_results": {"notes": ["The zone's boundary is listed only where a wave doubles the cell. The softest mode there has 90% of its kinetic energy on Ba, and moves the atoms mostly along b. Ba moves furthest."]}, "run_times": {"this_property": ["r²SCAN single point (28 atoms, 64 k-points): 38 s on 4 vCPUs (AMD EPYC).", "r²SCAN single point, 190 runs: from 6 s (28 atoms, 64 k-points) to 22 s (56 atoms, 32 k-points) on 16 vCPUs (AMD EPYC), summing to 47 min.", "r²SCAN DFPT permittivity and Born charges with their ground state (28 atoms, 36 k-points, further k-points of its own for the field's response): 21 s on 16 vCPUs (AMD EPYC).", "phonopy, phonon spectrum and thermal properties from given force constants (28 atoms): 5 s on 4 vCPUs (AMD EPYC).", "phonopy, phonon density of states from given force constants (28 atoms): 2 s on 4 vCPUs (AMD EPYC).", "phonopy, phonon dispersion from given force constants (28 atoms): 2 s on 4 vCPUs (AMD EPYC).", "Together these used 13 vCPU-hours."]}}